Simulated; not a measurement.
{"title": "The residual resistivity of amorphous Ti30Si45C25", "composition, at.%": {"Ti": 30.0, "Si": 45.0, "C": 25.0}, "series": ["The residual resistivity of amorphous Ti–Si–C with Ti:Si about 2:3", "The residual resistivity of amorphous Ti–Si–C with about 25 at.% C"], "method": "The Kubo–Greenwood formula, summed by our own script on the levels and velocities of plane-wave PAW DFT in VASP 6.6.1, in r²SCAN, PBEsol and LDA, all on structures that PBEsol relaxed at 520 eV on 2×2×2 k-points. Each method has one self-consistent run on each cell, on 8 other inequivalent k-points, at 400 eV, with a Gaussian smearing of 0.1 eV and the PBE PAW datasets C, Si and Ti_pv. The runs have no spin, and no moments were tried. A periodic cell conducts perfectly by itself, so each one's conductivity, as a mean over directions, was summed with an added scattering rate η of 0.1 to 0.5 eV (a Lorentzian's half width), and fitted to 1/(ρ + aη) + cη. The result is the cells' mean ρ, and the extrapolation is our own. The atoms are at rest, so it leaves out phonons, as well as grain boundaries, surfaces, spin–orbit coupling and localisation beyond the cell.", "structures found by": "Three glasses of 140 atoms in a cube were quenched on the learned potential PET-MAD-XS, which has no spin, with every mass set to 40 u. Each random packing was held at 4200 K for 4 ps, cooled to 1260 K at a fixed volume, in 20 ps, and then further at zero pressure. The learned potential PET-MAD relaxed its atoms, and PBEsol then relaxed those and its volume. That is a far faster quench than any real one, and a deposited film may be less dense, differently ordered, partly crystalline or of several phases.", "our tests": "We haven't tested the size of the glass's cell, or the speed of its quench.", "lab check": "This method missed its lab check on glasses. r²SCAN (or PBEsol, for one with moments) was off by a factor of 1.5 on average, where our limit for passing is 1.35, against the measured resistivities of 14 amorphous alloys of transition metals with Si, Al or N. It was too low for 12 of them, and sevenfold too low for the richest in Si. It also put two of Ti with Si in the wrong order, among three pairs that differ only in composition. All were of two elements, only one had N, and none had Cu, Ru, Rh, Ir, B, C, O or two transition metals.", "doubts": ["In our lab check, glasses with 65% of Si or more came out too low, by up to sevenfold.", "Some of these results are doubtful; see the notes after them."], "results": {"r²SCAN": {"the residual resistivity, in µΩ·cm": 195, "the same from each cell alone, µΩ·cm": [213, 195, 178], "the same from η of 0.2 to 0.6 eV, µΩ·cm": 195, "states at the Fermi level, per eV and atom": 0.4}, "PBEsol": {"the residual resistivity, in µΩ·cm": 187, "the same from each cell alone, µΩ·cm": [202, 188, 171], "the same from η of 0.2 to 0.6 eV, µΩ·cm": 186, "states at the Fermi level, per eV and atom": 0.44}, "LDA": {"the residual resistivity, in µΩ·cm": 188, "the same from each cell alone, µΩ·cm": [203, 189, 172], "the same from η of 0.2 to 0.6 eV, µΩ·cm": 186, "states at the Fermi level, per eV and atom": 0.44}}, "the methods' range, as % of their mean": 4, "each element's rough share of the states at the Fermi level within the atoms' spheres, in r²SCAN, %": {"Ti": 78, "Si": 15, "C": 7}, "the relaxed cells, in PBEsol": {"density, g/cm³": 3.88, "shortest and typical distance from an atom of the first element to the nearest of the second, Å": {"C–C": [1.36, 2.29], "C–Ti": [1.98, 2.11], "C–Si": [1.82, 1.89], "Ti–Ti": [2.69, 2.92], "Ti–Si": [2.43, 2.56], "Si–Si": [2.3, 2.42]}}, "the first cell": {"vectors, Å": [[12.128, 0.0, 0.0], [0.0, 12.128, 0.0], [0.0, 0.0, 12.128]], "atoms, Å": [["C", 1.05, 10.47, 5.96], ["C", 8.73, 4.91, 4.68], ["C", 2.36, 1.41, 0.36], ["C", 3.36, 8.08, 3.7], ["C", 8.55, 1.88, 3.63], ["C", 3.16, 11.36, 10.77], ["C", 0.46, 1.49, 6.89], ["C", 3.99, 3.73, 0.35], ["C", 6.58, 4.08, 3.06], ["C", 5.26, 3.4, 0.93], ["C", 1.17, 1.86, 9.81], ["C", 5.43, 3.84, 2.29], ["C", 9.72, 5.58, 5.56], ["C", 7.48, 5.74, 7.65], ["C", 4.47, 9.67, 8.6], ["C", 0.09, 2.74, 6.2], ["C", 6.66, 3.53, 9.56], ["C", 10.87, 2.96, 5.61], ["C", 3.15, 3.29, 5.53], ["C", 5.01, 10.51, 4.84], ["C", 2.38, 11.68, 7.86], ["C", 5.12, 9.78, 0.58], ["C", 10.61, 11.97, 8.52], ["C", 8.29, 0.28, 6.56], ["C", 4.13, 11.37, 5.68], ["C", 10.72, 8.47, 4.14], ["C", 1.25, 11.55, 8.74], ["C", 10.46, 11.68, 3.53], ["C", 0.98, 4.1, 11.95], ["C", 7.13, 10.18, 2.72], ["C", 4.83, 0.69, 2.98], ["C", 0.06, 5.08, 11.37], ["C", 11.48, 5.57, 3.06], ["C", 10.63, 0.04, 4.86], ["C", 9.93, 4.89, 8.22], ["Si", 6.99, 5.5, 4.25], ["Si", 8.05, 10.42, 6.2], ["Si", 8.02, 1.96, 5.57], ["Si", 6.65, 6.96, 8.92], ["Si", 8.99, 9.22, 8.12], ["Si", 7.27, 6.96, 11.47], ["Si", 5.27, 6.13, 5.77], ["Si", 7.55, 9.54, 10.12], ["Si", 9.66, 9.31, 11.3], ["Si", 9.39, 1.41, 10.13], ["Si", 10.88, 0.81, 11.95], ["Si", 8.17, 1.36, 1.78], ["Si", 1.4, 3.7, 5.18], ["Si", 12.08, 7.18, 3.82], ["Si", 3.55, 5.63, 0.7], ["Si", 7.85, 4.83, 0.24], ["Si", 5.85, 0.16, 8.88], ["Si", 5.08, 7.92, 0.21], ["Si", 0.45, 9.68, 11.52], ["Si", 9.02, 11.47, 0.84], ["Si", 1.85, 7.84, 2.62], ["Si", 3.65, 2.48, 7.18], ["Si", 3.35, 7.63, 5.59], ["Si", 6.18, 1.89, 0.21], ["Si", 10.08, 8.84, 5.91], ["Si", 10.21, 4.93, 11.51], ["Si", 10.55, 4.33, 4.31], ["Si", 5.18, 2.32, 9.89], ["Si", 7.76, 2.88, 10.95], ["Si", 7.34, 11.73, 11.14], ["Si", 10.13, 5.68, 1.7], ["Si", 4.22, 6.52, 3.26], ["Si", 5.55, 8.83, 5.43], ["Si", 1.44, 5.76, 8.21], ["Si", 4.27, 6.21, 9.2], ["Si", 10.83, 11.16, 10.28], ["Si", 1.19, 10.07, 2.63], ["Si", 10.54, 8.03, 9.45], ["Si", 11.88, 7.42, 7.34], ["Si", 11.34, 9.08, 1.44], ["Si", 3.4, 7.98, 10.65], ["Si", 7.12, 8.3, 3.42], ["Si", 0.85, 7.99, 9.72], ["Si", 1.38, 1.33, 3.43], ["Si", 3.51, 11.5, 2.78], ["Si", 1.79, 7.76, 0.26], ["Si", 3.43, 4.03, 9.05], ["Si", 0.06, 0.83, 8.61], ["Si", 5.85, 2.59, 6.11], ["Si", 3.95, 0.6, 11.76], ["Si", 7.2, 7.32, 6.36], ["Si", 10.31, 3.11, 8.62], ["Si", 10.32, 3.08, 1.06], ["Si", 6.14, 11.5, 3.7], ["Si", 3.72, 8.1, 7.98], ["Si", 1.19, 6.32, 5.64], ["Si", 0.4, 3.8, 3.06], ["Si", 9.26, 7.85, 1.23], ["Si", 2.68, 4.52, 2.69], ["Si", 1.63, 8.94, 6.87], ["Si", 4.11, 11.14, 7.53], ["Si", 1.69, 0.16, 6.19], ["Si", 1.77, 0.01, 1.41], ["Ti", 2.78, 10.02, 4.7], ["Ti", 10.32, 1.02, 6.56], ["Ti", 8.54, 11.65, 8.55], ["Ti", 1.18, 0.09, 11.08], ["Ti", 0.61, 2.29, 1.09], ["Ti", 8.56, 3.8, 2.71], ["Ti", 9.33, 9.78, 2.94], ["Ti", 11.67, 10.37, 4.65], ["Ti", 11.46, 7.23, 11.77], ["Ti", 1.95, 5.72, 10.73], ["Ti", 9.38, 6.74, 7.37], ["Ti", 10.68, 1.8, 3.64], ["Ti", 2.45, 10.0, 9.32], ["Ti", 5.31, 4.61, 11.02], ["Ti", 3.22, 5.12, 6.65], ["Ti", 6.13, 6.03, 1.78], ["Ti", 5.71, 11.75, 1.21], ["Ti", 2.56, 2.9, 11.14], ["Ti", 8.68, 4.14, 6.75], ["Ti", 7.54, 2.06, 8.22], ["Ti", 4.99, 9.32, 2.7], ["Ti", 9.13, 7.01, 4.1], ["Ti", 11.52, 11.56, 1.82], ["Ti", 6.36, 9.34, 7.9], ["Ti", 1.15, 3.15, 8.23], ["Ti", 6.16, 12.11, 6.19], ["Ti", 0.81, 5.62, 1.36], ["Ti", 3.12, 0.82, 9.3], ["Ti", 3.66, 2.18, 1.88], ["Ti", 5.83, 4.48, 7.91], ["Ti", 8.31, 5.05, 9.63], ["Ti", 5.06, 10.33, 10.61], ["Ti", 11.41, 5.64, 9.4], ["Ti", 6.35, 1.98, 3.58], ["Ti", 7.28, 9.39, 0.63], ["Ti", 11.72, 2.94, 10.78], ["Ti", 3.66, 1.22, 4.78], ["Ti", 11.64, 10.19, 7.77], ["Ti", 4.69, 4.2, 4.22], ["Ti", 8.54, 12.04, 4.28], ["Ti", 2.99, 10.14, 0.39], ["Ti", 11.42, 4.79, 6.7]]}, "notes_on_the_results": {"doubts": ["Up to 18 of a cell's light atoms ended within 1.6 Å of another, and so are bonded to each other.", "A relaxation stopped early, with forces of up to 0.25 eV/Å and pressures of up to 0.4 GPa."]}, "run_times": ["melting and quenching, on the learned potential PET-MAD-XS, 3 runs (140 atoms): 1,122 to 1,244 s each on 4 vCPUs (AMD EPYC).", "relaxations with the learned potential PET-MAD, and not DFT, 3 runs (140 atoms): 32 to 59 s each on 4 vCPUs (AMD EPYC).", "PBEsol relaxation, in VASP, 10 runs (140 atoms): 298 to 2,888 s each on 32 vCPUs (AMD EPYC, Intel Xeon).", "r²SCAN single point with optical matrix elements, in VASP, 3 runs (140 atoms): 888 to 1,307 s each on 32 vCPUs (AMD EPYC, Intel Xeon).", "PBEsol single point with optical matrix elements, in VASP, 3 runs (140 atoms): 664 to 820 s each on 32 vCPUs (AMD EPYC, Intel Xeon).", "LDA single point with optical matrix elements, in VASP, 3 runs (140 atoms): 554 to 571 s each on 32 vCPUs (AMD EPYC, Intel Xeon)."]}